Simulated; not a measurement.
{"formula": "Mg4Sb2O9", "space_group": "P-3c1", "property": "point defect", "of": {"defect": "Sb on Mg's site", "site": ["Mg", "4d", "1/3", "2/3", 0.0175]}, "method": {"name": "DD-RSH-CAM supercell at one k-point, with the atoms held where r²SCAN left them after a search in PBEsol, and corrected for its size", "program": "Our DFT code for the hybrid's energies, with VASP 6.6.1 for the search and the defect's orbitals, our DFT code for the band gap and the permittivities, and pydefect 0.10.1 for the correction", "known_error": "This sort of defect wasn't checked systematically, but donors' levels deeper than 0.1 eV were 0.4 eV from measured ones on average, and anion vacancies' 0.2 eV. Those checks against measurement, and any on this hybrid's levels in the notes, took its energies from VASP, and weren't repeated with our DFT code's, which are used here."}, "notes": ["Charges from +3 to +1 were calculated, in a supercell of 120 atoms whose images lie 10.3 Å apart. There, at one mean-value k-point, away from Γ, VASP relaxed twelve defect structures with PBEsol, and then, with r²SCAN, the best at each charge that the defect held. A relaxation stops, often at its first step in the second functional, once it is predicted to gain under 4 meV more in the first or 8 meV in the second, and that gain is counted. One that runs out of steps may have up to 50 meV left. The size correction (after Kumagai and Oba) uses a static permittivity of 8.3 to 11.1 by axis. Of two sites it is on the one that is lowest at a charge of +3, by 0.56 eV in PBEsol. Its other charges were started only there, and on another site its levels may differ.", "Only the nearest neighbours are listed, so longer bonds may be left out.", "In our tests on nine oxides of Zn, Cd or main-group metals, DD-RSH-CAM's gap was always wider than the measured one, by 0.7 eV on average. So this gap may be too wide, and levels may lie nearer one edge or both than is given.", "The remaining notes are on the crystal's structure and ground state.", "The gap in r²SCAN is typically 20 to 30% too narrow, by our tests."], "caution": "Some of these results are doubtful; see the notes after them.", "structure": {"cell": {"a": 5.169, "c": 13.962}, "sites": [["Mg", "4d", "1/3", "2/3", 0.0175], ["Mg", "4d", "1/3", "2/3", 0.3131], ["Sb", "4c", 0, 0, 0.1441], ["O", "6f", 0.2864, 0, 0.25], ["O", "12g", 0.0288, 0.3525, 0.9144]], "relaxed_in": "r²SCAN", "starting_structure": "a calculated one from the Alexandria database"}, "values": {"host_band_gap_eV": 6.66, "stable_charges": null, "transition_levels": [{"charges": "+3/+1", "above_valence_band_eV": 4.24, "below_conduction_band_eV": 2.42}, {"charges": "+1/0", "above_valence_band_eV": null, "below_conduction_band_eV": null}]}, "ground_state": {"method": "r²SCAN", "program": "our DFT code", "energy_above_hull_meV_per_atom": 0, "magnetic_order": "none"}, "notes_on_the_results": {"notes": ["VASP then ran DD-RSH-CAM on three of the defect's structures and on the perfect cell, with the atoms held. Those are the states that were stable in r²SCAN or might become so, and the hybrid hasn't tested any other charge. The valence-band top is the perfect cell's highest level, moved by r²SCAN's step from its k-point to the true top, and the gap of 6.7 eV is DD-RSH-CAM's by our DFT code. These values leave out spin–orbit coupling, which hardly changes the ground state's gap. DD-RSH-CAM's share of exact exchange falls from 100% at short range to 30% at long range, which is the inverse of the crystal's electronic permittivity, and is half way between at 0.3 Å. Our DFT code then ran each of VASP's DD-RSH-CAM supercells again, with its own PAW files, starting from VASP's spins, and sought no other spin. The hybrid's energies and forces, the potentials for its size corrections and the perfect cell's levels are all our DFT code's. VASP's runs give only the shapes and heights of the defect's orbitals, which decide whether a state counts, and the atoms' shares of the spin.", "The study in r²SCAN has these doubts. No charge more negative than +1 was calculated. The defect may rearrange again to take more carriers, so which of those are stable isn't known. The hybrid ran only on its structures, so a level beside a charge of 0 isn't settled here either.", "As the Fermi level rises through the gap, the defect's charge seems to go from +3 to +1, then 0. (+3/+1) lies 4.24 eV above the valence-band top and 2.42 eV below the conduction-band bottom. It takes more than one electron at once (negative U), and there the charge +2 lies 0.24 eV higher. (+1/0) is shallow: no supercell had that charge, and a hydrogen-like model with a calculated band mass of 0.38 free-electron masses binds it by roughly 0.061 eV. No negative state was found to be stable in the gap.", "Counting from the valence-band top, the study from r²SCAN's energies, in HSE06's gap of 4.8 eV, has (+3/+1) at 2.91 eV; (+1/0) shallow, about 0.061 eV from the conduction-band bottom by a hydrogen-like model. That puts (+3/+1) 1.91 eV below HSE06's conduction-band bottom. Not all of that study's levels are settled.", "At a charge of +3, it has 6 O at 1.98 to 2.02 Å, where Mg had 6 O at 2.06 to 2.15 Å. At a charge of +1, it has 6 O at 2.19 to 2.25 Å, where Mg had 6 O at 2.06 to 2.15 Å.", "At a charge of +3, DD-RSH-CAM leaves a force of 0.8 eV/Å, net of any in the perfect cell, on an atom, so that state might gain up to some tenths of an eV by relaxing.", "No run was made at a charge of 0, so a deeper state there isn't ruled out. No run was made at a negative charge, since the search stops where PBEsol shows no level of the defect's own for more electrons, so such a state isn't ruled out. No search was made for a distortion that traps its electron on the host's atoms, and one so light is taken to stay free."]}, "run_times": {"this_property": ["Our DFT code, r²SCAN DFPT permittivity and Born charges with their ground state (30 atoms, 36 k-points, further k-points of its own for the field's response): 43 s on 16 vCPUs (AMD EPYC).", "Our DFT code, RPA@r²SCAN dielectric matrix at one q-point with its ground state (30 atoms, 4 k-points, 1,348 empty bands, 150 eV screening cutoff): 46 s on 16 vCPUs (Intel Xeon).", "Our DFT code, DD-RSH-CAM single point (30 atoms, 36 k-points): 73 s on 16 vCPUs (Intel Xeon).", "Our DFT code, HSE06 single point (30 atoms, 36 k-points): 46 s on 16 vCPUs (AMD EPYC).", "Our DFT code, r²SCAN single point with band energies (30 atoms, 72 k-points, bands at 4 k-points): 16 s on 4 vCPUs (AMD EPYC).", "Our DFT code, r²SCAN DFPT Γ-point phonons, permittivity and Born charges with their ground state (30 atoms, 36 k-points, further k-points of its own for the field's response): 64 s on 16 vCPUs (AMD EPYC).", "pydefect, finite-size charge corrections, 18 runs: 2 to 4 s each on 4 vCPUs, summing to 44 s.", "pydefect, finite-size charge corrections, 3 runs: 2 to 4 s each on 16 vCPUs (AMD EPYC), summing to 9 s.", "Our DFT code, DD-RSH-CAM single point of a supercell, 4 runs (120 atoms, 1 k-point): from 7.1 min to 20 min on 4 vCPUs (Intel Xeon), summing to 55 min.", "Its runs, timed or not, include those on the perfect crystal, and the semilocal search for the defect's structures."]}}